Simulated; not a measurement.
{"formula": "Sr3GeO5", "space_group": "P4/ncc", "property": "point defect", "of": {"defect": "F on O's site", "site": ["O", "4c", 0.25, 0.25, 0.2921]}, "method": {"name": "HSE06 supercell at one k-point, with the atoms held where r²SCAN left them after a search in PBEsol, and corrected for its size", "program": "VASP 6.6.1, with our DFT code for the band gap and the permittivities, and pydefect 0.10.1 for the correction"}, "notes": ["Charges from +1 to −1 were calculated, in a supercell of 72 atoms whose images lie 10.0 Å apart. There, at one mean-value k-point, away from Γ, VASP relaxed twelve defect structures with PBEsol, and then, with r²SCAN, the best at each charge that the defect held. A relaxation stops, often at its first step in the second functional, once it is predicted to gain under 4 meV more in the first or 8 meV in the second, and that gain is counted. One that runs out of steps may have up to 50 meV left. The size correction (after Kumagai and Oba) uses a static permittivity of 11.0 to 14.0 by axis. Of two sites it is on the one that is lowest at a charge of +1, by 1.91 eV in PBEsol. Its other charges were started only there, and on another site its levels may differ.", "Only the nearest neighbours are listed, so longer bonds may be left out.", "The remaining notes are on the crystal's structure and ground state.", "The gap in r²SCAN is typically 20 to 30% too narrow, by our tests."], "caution": "Some of these results are doubtful; see the notes after them.", "values": {"host_band_gap_eV": 4.62, "stable_charges": null, "transition_levels": [{"charges": "+1/-1", "above_valence_band_eV": null, "below_conduction_band_eV": null}]}, "structure": {"origin_choice": 2, "cell": {"a": 7.074, "c": 11.116}, "sites": [["Sr", "4c", 0.25, 0.25, 0.0114], ["Sr", "8f", 0.0558, 0.9442, 0.25], ["Ge", "4b", 0.75, 0.25, 0], ["O", "4c", 0.25, 0.25, 0.2921], ["O", "16g", 0.0755, 0.663, 0.4023]], "relaxed_in": "r²SCAN", "starting_structure": "a calculated one from the Alexandria database"}, "ground_state": {"method": "r²SCAN", "program": "our DFT code", "energy_above_hull_meV_per_atom": 6, "magnetic_order": "none"}, "notes_on_the_results": {"notes": ["VASP then ran HSE06 on three of the defect's structures and on the perfect cell, with the atoms held. Those are the states that were stable in r²SCAN or might become so, and the hybrid hasn't tested any other charge. The valence-band top is the perfect cell's highest level, moved by r²SCAN's step from its k-point to the true top, and the gap of 4.6 eV is HSE06's by our DFT code.", "As the Fermi level rises through the gap, the defect's charge seems to go from +1 to −1. (+1/−1) isn't settled: at a charge of 0, the study in r²SCAN, with self-interaction taken out, traps its electron, and the hybrid binds it less than that study does, and by under 0.6 eV if at all, on a structure from that study. Whatever that state's energy, the charges +1 and −1 cross 4.25 eV above the valence-band top and 0.38 eV below the conduction-band bottom, so the donor level is at least that deep. The charge of −1 may not be stable at all, since the state at a charge of 0 may lie lower.", "Counting from the valence-band top, the study from r²SCAN's energies, in the same gap, has (+1/0) at 3.95 eV; (0/−1) unsettled at 4.44 eV. That study's energy at a charge of 0 isn't plain r²SCAN's, whose self-interaction tends to spread a carrier. The trapped electron's energy is taken from its orbital, as calculated in the same structure without that carrier. Not all of that study's levels are settled.", "At a charge of +1, it has 5 Sr at 2.54 to 2.77 Å, where O had 5 Sr at 2.44 to 2.60 Å. At a charge of −1, it has 5 Sr at 2.56 to 2.98 Å and 1 O at 3.11 Å, where O had 5 Sr at 2.44 to 2.60 Å and 1 O at 3.22 Å, and one O atom has moved 0.9 Å away from the defect's site.", "With self-interaction taken out, the study in r²SCAN traps an electron 0.68 eV from the conduction-band bottom, at a charge of 0. Methods can differ by half an eV or more on such a carrier, even on one structure.", "At a charge of −1 the extra electrons spread widely from each of the search's usual starting structures that settled in PBEsol, whose conduction band lies too low. So four distorted starting structures were relaxed again at a k-point where that band lies 0.89 eV higher. The lowest structure that kept those electrons localised was relaxed in r²SCAN at the usual k-point, and kept them there too.", "These further numbers aren't settled. A state at a charge of 0 isn't counted, since a carrier is bound less than in r²SCAN with its self-interaction taken out. If it is counted, then by HSE06's own states, at +1, 0 and −1, (+1/0) lies 0.07 eV inside the conduction band.", "HSE06 often makes so wide a gap too narrow, by a few tenths of an eV or, in the widest, by over 2 eV, so levels may lie further from one edge or both than is given, and one just inside the true gap may be missed."], "on_the_method": {"known_error": "Twenty donors' levels were 0.13 eV from measured ones on average, but the eight deeper than 0.1 eV were 0.3 off and the worst 1.2."}}, "run_times": {"this_property": ["Our DFT code, r²SCAN single point (36 atoms, 16 k-points): 12 s on 4 vCPUs (Intel Xeon).", "Our DFT code, HSE06 single point with band energies (36 atoms, 18 k-points, bands at 1 k-point): 2.5 min on 16 vCPUs (Intel Xeon).", "Our DFT code, r²SCAN single point with band energies (36 atoms, 32 k-points, bands at 4 k-points): 21 s on 4 vCPUs (Intel Xeon).", "Our DFT code, r²SCAN DFPT Γ-point phonons, permittivity and Born charges with their ground state (36 atoms, 16 k-points, further k-points of its own for the field's response): 1.8 min on 16 vCPUs (AMD EPYC).", "pydefect, finite-size charge corrections, 17 runs: 2 to 3 s each on 4 vCPUs, summing to 44 s.", "Its runs, timed or not, include those on the perfect crystal, and the semilocal search for the defect's structures."]}}